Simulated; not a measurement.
{"formula": "ScPt6Zn5", "space_group": "Cmmm", "property": "plasma frequency and Fermi velocity", "method": {"name": "r²SCAN", "program": "The DFT code and BoltzTraP2 26.3.1", "known_error": "In our tests on 28 metals, its plasma frequencies missed the measured ones by 13% in the median and were mostly too high, most of all in the magnets Fe and FeSn, at 1.7 and 2.6 times the measured."}, "notes": ["BoltzTraP2 interpolated the bands from 1367 irreducible k-points. The sums over the Fermi surface are at 300 K, without spin–orbit coupling. The plasma frequency is Drude's, unscreened. All electrons are taken to have one mean free path λ, which isn't calculated. Correlations that make electrons heavier are left out."], "values": {"plasma_frequency_eV": 5.61, "rms_fermi_velocity_1e5_m_per_s": 8.46, "resistivity_times_mean_free_path_1e-16_ohm_m2": 14.1, "lowest_plasma_frequency_eV": 4.5, "highest_plasma_frequency_eV": 6.99, "resistivity_times_mean_free_path_along_best_axis_1e-16_ohm_m2": 9.26, "resistivity_times_mean_free_path_along_worst_axis_1e-16_ohm_m2": 21.2}, "structure": {"cell": {"a": 4.063, "b": 12.209, "c": 7.085}, "sites": [["Sc", "2a", 0, 0, 0], ["Pt", "4l", 0, 0.5, 0.2568], ["Pt", "8n", 0, 0.1685, 0.2564], ["Zn", "2d", 0, 0, 0.5], ["Zn", "4i", 0, 0.3293, 0], ["Zn", "4j", 0, 0.3355, 0.5]], "relaxed_in": "r²SCAN", "starting_structure": "a calculated one from the Alexandria database"}, "ground_state": {"method": "r²SCAN", "program": "dft", "energy_above_hull_meV_per_atom": 10, "magnetic_order": "none"}, "notes_on_the_results": {"notes": ["The plasma frequency is 6.99 eV along c, 5.03 along a and 4.50 along b, with a root mean square of 5.61. On their own k-mesh, these sums have 0.25 states per eV and atom at the Fermi level.", "The resistivity times λ is 9.26 × 10⁻¹⁶ Ω m² along c, 17.3 along a and 21.2 along b, with a harmonic mean of 14.1."]}, "run_times": {"this_property": ["r²SCAN single point with band energies, 8 runs (12 atoms, 240 k-points): from 9 s (bands at 88 k-points) to 34 s (bands at 320 k-points) on 16 vCPUs (AMD EPYC), summing to 2.7 min.", "BoltzTraP2, band interpolation and Boltzmann transport, 4 runs (12 atoms, 7 bands): from 15 s (88 irreducible k-points) to 22 s (1,367 irreducible k-points) on 4 vCPUs (AMD EPYC), summing to 69 s.", "Together these used 47 vCPU-minutes."]}}